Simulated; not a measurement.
{"formula": "TlTaS3", "space_group": "Pnma", "property": "point defect", "of": {"defect": "Cl on S's site", "site": ["S", "4c", 0.2461, 0.25, 0.7875]}, "method": {"name": "r²SCAN supercell at one k-point, searched from several starting structures in PBEsol, corrected for its size, and set against HSE06's band edges", "program": "VASP 6.6.1, with our DFT code for the band edges and the permittivity, and pydefect 0.10.1 for the correction"}, "notes": ["Only the nearest neighbours are listed, so longer bonds may be left out."], "caution": "Some of these results are doubtful; see the notes after them.", "values": {"host_band_gap_eV": 1.09, "stable_charges": [1, 0], "transition_levels": [{"charges": "+1/0", "above_valence_band_eV": 1.09, "below_conduction_band_eV": 0.0, "kind": "shallow donor"}], "formation_energy_with_fermi_level_at_valence_band_top_eV": {"+1": -0.71, "0": 0.38}, "formation_energy_with_fermi_level_in_mid_gap_eV": -0.17, "growth_for_these_energies": {"favours_the_defect": "most", "chemical_potentials_from_elements_at_0_K_eV": {"Cl": -1.43, "S": -0.23}, "in_equilibrium_with": ["solid TlTa₃S₆ (structure by analogy)", "solid TlCl from the Materials Project", "solid Tl₂TaSCl₅ from Alexandria"]}}, "structure": {"cell": {"a": 9.34, "b": 3.519, "c": 14.456}, "sites": [["Tl", "4c", 0.0253, 0.25, 0.1726], ["Ta", "4c", 0.3389, 0.25, 0.9305], ["S", "4c", 0.2461, 0.25, 0.7875], ["S", "4c", 0.3082, 0.25, 0.5], ["S", "4c", 0.479, 0.25, 0.0982]], "relaxed_in": "r²SCAN", "starting_structure": "a measured one from the Crystallography Open Database"}, "ground_state": {"method": "r²SCAN", "program": "our DFT code", "energy_above_hull_meV_per_atom": 0, "magnetic_order": "none"}, "notes_on_the_results": {"notes": ["Charges from +1 to −1 were calculated, in a supercell of 60 atoms whose images lie 10.0 Å apart. There, at one mean-value k-point, away from Γ, VASP relaxed eleven defect structures with PBEsol, and then, with r²SCAN, the best at each charge that the defect held. A relaxation stops, often at its first step in the second functional, once it is predicted to gain under 4 meV more in the first or 8 meV in the second, and that gain is counted. One that runs out of steps may have up to 50 meV left. The size correction (after Kumagai and Oba) uses a static permittivity of 20 to over 200 by axis. Of three sites it is on the one that is lowest at a charge of +1, by 0.30 and 0.37 eV in PBEsol. Its other charges were started only there, and on another site its levels may differ.", "Aligned by the mean electrostatic potential, HSE06's valence-band top lies 0.21 eV below r²SCAN's, and its conduction-band bottom 0.16 eV above r²SCAN's, whose gap is 0.73 eV with the supercell's settings. These values leave out spin–orbit coupling, which hardly changes the ground state's gap. Unless it is said below, a deep level stays put while those edges move, so its depth changes by that edge's shift.", "The level (+1/0) is shallow: no deeper state of its electron was found by a search that began in PBEsol, and a hydrogen-like model with a calculated band mass of 0.73 free-electron masses binds it by under 0.01 eV.", "At a charge of +1, it has 1 Ta at 2.43 Å, where S had 1 Ta at 2.24 Å.", "At a charge of −1 the extra electrons spread widely from each of the search's usual starting structures that settled in PBEsol, whose conduction band lies too low. So three distorted starting structures were relaxed again at a k-point where that band lies 0.23 eV higher. None gave a settled structure with those electrons localised in the gap. A DX centre isn't ruled out.", "Cl₂ is taken as no richer than at 1000 K and 1 bar, and all else is at 0 K. With the Fermi level less than 0.71 eV above the valence-band top its energy is below zero, so it would form until it had pushed the Fermi level back.", "The remaining notes are on the crystal's structure and ground state.", "Without spin–orbit coupling, a narrow gap in r²SCAN of a compound of Sb, Te, Hg or Tl can be too wide as well as too narrow."], "on_the_method": {"known_error": "Twenty donors' levels were 0.15 eV from measured ones on average, but the seven deeper than 0.1 eV were 0.4 off and the worst 1.4; formation energies were 0.5 eV off for Schottky and Frenkel pairs, nearly all in halides, and a like calculation of neutral oxygen vacancies was 0.8 eV off."}}, "run_times": {"this_property": ["Our DFT code, r²SCAN single point (20 atoms, 20 k-points): 9 s on 4 vCPUs (AMD EPYC).", "Our DFT code, r²SCAN single point (20 atoms, 84 k-points): 19 s on 4 vCPUs (AMD EPYC).", "Our DFT code, HSE06 single point with band energies (20 atoms, 32 k-points, bands at 3 k-points): 2.1 min on 32 vCPUs (AMD EPYC).", "Our DFT code, HSE06 single point (20 atoms, 32 k-points): 93 s on 32 vCPUs (AMD EPYC).", "Our DFT code, r²SCAN single point with band energies (20 atoms, 48 k-points, bands at 4 k-points): 17 s on 4 vCPUs (AMD EPYC).", "Our DFT code, r²SCAN DFPT Γ-point phonons, permittivity and Born charges with their ground state (20 atoms, 84 k-points, 384-point k-mesh for the density and further k-points of its own for the field's response): 4.6 min on 16 vCPUs (AMD EPYC).", "Our DFT code, r²SCAN DFPT Γ-point phonons with their ground state (20 atoms, 330 k-points): 4.2 min on 16 vCPUs (AMD EPYC).", "pydefect, finite-size charge corrections, 11 runs: 3 to 4 s each on 4 vCPUs (AMD EPYC), summing to 41 s.", "Its runs, timed or not, include those on the perfect crystal, and any on an element, but not those behind its hull of competing phases."]}}